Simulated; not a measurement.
{"formula": "HfV2Ni4As4", "space_group": "Pm", "property": "altermagnetism and spin splitting", "method": {"name": "r²SCAN", "program": "dft", "known_error": "Its classing of a given order agreed with a second analysis for all 137 antiferromagnets in our tests, so it is as sure as the calculated order and structure."}, "notes": ["The values leave out spin–orbit coupling.", "The remaining notes are on the crystal's structure and ground state.", "r²SCAN can give a metal moments that are too large, or that the real one lacks, and can choose the wrong order."], "structure": {"cell": {"a": 6.105, "b": 3.742, "c": 7.026, "beta": 90.55}, "sites": [["Hf", "1a", 0, 0, 0], ["V", "1b", 0.064, 0.5, 0.3694], ["V", "1b", 0.5455, 0.5, 0.497], ["Ni", "1a", 0.3707, 0, 0.2488], ["Ni", "1a", 0.8879, 0, 0.6259], ["Ni", "1b", 0.156, 0.5, 0.7414], ["Ni", "1b", 0.6834, 0.5, 0.1232], ["As", "1a", 0.2762, 0, 0.576], ["As", "1a", 0.759, 0, 0.3174], ["As", "1b", 0.3087, 0.5, 0.0594], ["As", "1b", 0.7546, 0.5, 0.7964]], "relaxed_in": "r²SCAN", "starting_structure": "a calculated one from the Open Quantum Materials Database"}, "values": {"is_altermagnet": false, "largest_spin_moment_within_a_sphere_μB": 1.76}, "ground_state": {"method": "r²SCAN", "program": "dft", "energy_above_hull_meV_per_atom": 0, "magnetic_order": "antiferromagnetic"}, "notes_on_the_results": {"notes": ["In the calculated order, spins are opposed in all of the V1–V2 pairs at 3.07 Å and in all at 3.30 Å. An element's sites are numbered as they come in the structure. The real crystal's pattern can be another.", "It isn't an altermagnet, since a translation takes one spin's atoms to the other's, which makes the two spins' bands the same at every k-point. None of the orders that were searched is one."]}}